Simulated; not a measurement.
{"formula": "SrNp2N4", "space_group": "I4_1/amd", "property": "band gap", "method": {"name": "HSE06, without phonons or spin–orbit coupling", "program": "dft", "known_error": "We have no test on such magnets, and in our tests on four magnetic dioxides of actinides HSE06 missed the measured gap by 0.3 eV on average."}, "notes": ["The least direct gap is taken within one spin.", "Spin–orbit coupling, which is left out, splits a partly filled f shell, and may change this gap markedly.", "Coordinates of k are in the reciprocal axes of the conventional cell.", "The remaining notes are on the crystal's structure and ground state.", "A partly filled 5f shell has several states in r²SCAN, and a calculation can end in one that is up to 0.1 eV per atom above the lowest, with another gap and another ranking of the magnetic orders. An order of the 5f electrons can distort a crystal far more here than it really does: in our tests it strained a cubic one by 3.5%.", "The ground state's moments on neptunium are the spins alone, without the orbital moments that spin–orbit coupling brings. The real moments on neptunium, and their order, may be quite different, or they may vanish.", "r²SCAN puts the filled 5f levels of neptunium too high and the empty ones too low, so the real gap may be much wider than r²SCAN's.", "r²SCAN can choose the wrong magnetic order, or give one to a crystal that really has none."], "caution": "Some of these results are doubtful; see the notes after them.", "structure": {"origin_choice": 2, "cell": {"a": 7.198, "c": 9.552}, "sites": [["Sr", "4a", 0, 0.75, 0.125], ["Np", "8d", 0, 0, 0.5], ["N", "16h", 0, 0.0288, 0.2896]], "relaxed_in": "r²SCAN", "starting_structure": "a guess, made by putting other elements into another crystal's structure, and relaxing or resizing it with learned potentials"}, "values": {"band_gap_eV": 2.38, "gap_type": "indirect, but nearly direct", "valence_top_at": "zone-boundary point k = (0.5, 0, 0.5)", "conduction_bottom_at": "Γ", "least_direct_gap_eV": 2.39, "least_direct_gap_at": "Γ", "band_gap_with_spin_orbit_eV": null}, "ground_state": {"method": "r²SCAN", "program": "dft", "energy_above_hull_meV_per_atom": 0, "band_gap_eV": 0.33, "band_gap_with_spin_orbit_eV": 0.25, "magnetic_order": "ferromagnetic"}, "notes_on_the_results": {"notes": ["Both edges belong to the majority spin.", "HSE06's state is the lower of two that were found with the d or f orbitals filled differently, by 31 meV per atom.", "HSE06 with spin–orbit coupling isn't set up here for magnets. The change that the coupling makes in r²SCAN would leave a gap of 2.30 eV, but what it does to this partly filled shell there needn't hold in HSE06.", "The remaining notes are on the crystal's structure and ground state.", "The crystal's relaxation began in space group Fd-3m with 14 atoms in the primitive cell, and didn't keep that symmetry."]}, "run_times": {"this_property": ["HSE06 single point with band energies, 2 runs (14 atoms, 3×3×3 k-mesh, bands at 6 k-points, spin-polarised): 3.6 to 3.7 min each on 16 vCPUs (Intel Xeon).", "PBEsol+U single point, 2 runs (14 atoms, 16 k-points, spin-polarised): 26 to 28 s each on 4 vCPUs (Intel Xeon).", "PBEsol+U search for the lowest filling of the orbitals (14 atoms, 16 k-points, spin-polarised, light settings): 2.7 min on 4 vCPUs (Intel Xeon).", "Together these used 2.2 vCPU-hours."]}}